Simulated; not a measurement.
{"material": "amorphous SiO₂/largely crystalline HfO₂ with an oxide layer of 50% Al and 50% Lu", "family": "dipole layers between amorphous silica and largely crystalline hafnia", "design": {"dopant": "Al", "codopant": "Lu", "share": 50}, "added_cations_1e14_per_cm2": {"Al": 3.63, "Lu": 3.63}, "method": "Learned potentials made this structure. NEP89 quenched the two films, and PET-MAD relaxed them, and then, with every mass set to 25 u, melted the middle of the stack at 5000 K, held it at 3200 K for 4.5 ps, cooled it to 1400 K in 9 ps and then to 100 K, and relaxed it. r²SCAN at 500 eV (PAW, Γ point, dipole correction) then relaxed it for up to 12 steps, towards 0.12 eV/Å. Atoms tagged 0 stayed where the potentials put them, and those tagged 2 moved as one body. The undoped stacks' and crystalline oxides' values were calculated beforehand in the DFT code, with the same PAW files. A threshold shift is the vacuum step of a blank, which is the same stack with a layer of HfO₂, less this stack's.", "check_against_measurements": "This method missed its check: for six elements, differences between mean shifts were 0.32 V off, where 0.25 was allowed and predicting no change gives 0.44. That supports a large change's direction, and not its size. The other quantities are unchecked. Measured with Al alone, in other stacks: +40 mV for each 10¹⁴/cm² (Suarez-Segovia et al., IEEE Electron Device Letters), and +0.12 V for 0.56 nm of its oxide (Zheng et al., IEEE Transactions on Electron Devices, 2022). No measured shift was compared for Lu.", "limits": "There is no silicon channel, gate metal or fixed charge, and the layer was put at the interface by hand. The potentials have no explicit long-range electrostatics. PET-MAD's energies favour large dipoles more than r²SCAN's do, so it probably exaggerates differences between layers. The slab's free faces can set its gap. The melt's height is fixed by an assumed volume for each oxide, which the added thickness mostly repeats.", "note": "This is one small glass. Its step scatters from glass to glass by 0.6 to 1.2 V, depending on the layer, so only the mean of many is a prediction. A state's shares are as the DFT code divides it among the atoms, and another division would give other shares.", "zero_of_the_shifts": "The blank only adds HfO₂ to HfO₂, which should shift nothing, yet its vacuum step lies 0.26 ± 0.05 V from that of the stack with no layer, for an unknown cause. So the zero of these shifts is unsure by about that much, and those from the blank were mostly more negative than the measured ones. This layer's mean shift is negative from the blank and positive from the stack with no layer, so the calculation doesn't show which way it moves a threshold.", "threshold_shift_of_all_cells_V": {"mean": -0.135, "standard_error": 0.084, "cells": 128, "mean_from_the_stack_with_no_layer": 0.13}, "r2SCAN": {"vacuum_step_hafnia_less_silica_eV": -2.497, "slab_gap_eV": 3.458, "highest_filled_state_shares": {"Si": 0.04, "O": 0.93, "Hf": 0.0, "Lu": 0.03, "Al": 0.0}, "lowest_empty_state_shares": {"Si": 0.0, "O": 0.39, "Hf": 0.61, "Lu": 0.0, "Al": 0.0}, "threshold_shift_V": 0.405, "largest_force_left_eV_per_angstrom": 0.372, "dopants": {"Al": {"effective_coordination_number": 4.18, "oxygen_bond_angstrom": 1.783, "share_of_its_oxygens_on_Si": 0.47, "share_of_its_oxygens_on_Hf": 0.47}, "Lu": {"effective_coordination_number": 5.62, "oxygen_bond_angstrom": 2.221, "share_of_its_oxygens_on_Si": 0.5, "share_of_its_oxygens_on_Hf": 0.55}}, "Si_O_Si_bridges": 42, "oxygens_on_one_Si": 13, "O_O_bonds": 0}, "structure_from_the_learned_potentials": {"cell_angstrom": [10.5, 10.5, 29.0], "elements": "Si O Si Si Si O O O O Si O O Si O O O O O Si O O Si O O Si Si O Si O Si O O O O Si O O Si O Si O O O Si Si O Si Si Si O Si O O O Si O O O O O O O O Si O O O O O Si O O O Hf Hf Hf Hf Hf Hf O Hf O Hf O O O O O Hf Hf O O O O Hf O O O Hf O O O O O Hf O O O O Hf Hf Hf Hf O O O O O O O O Hf O Hf O O O Hf O O O O Hf O O O O Hf O Hf O O Hf O Lu Al O O O Al Lu O O Al Al Lu O O O O Lu O O O", "tags": "11110110001110111110001100100110001001000111100100111100011001000011011112122121111121212221122221111212121121221211221111211221112211222222122211111111111111111111", "positions_angstrom": [[9.628, 8.16, 11.91], [8.817, 8.852, 13.081], [6.325, 9.398, 11.187], [2.707, 7.937, 9.44], [8.864, 7.868, 6.478], [10.09, 1.74, 11.643], [2.556, 7.713, 11.046], [5.533, 2.681, 6.816], [7.373, 4.471, 6.176], [2.384, 2.802, 9.031], [3.611, 0.85, 14.775], [9.236, 4.009, 10.41], [4.968, 4.785, 11.969], [10.433, 10.126, 8.707], [1.942, 1.96, 13.24], [8.663, 1.256, 9.847], [9.062, 8.126, 10.398], [3.264, 1.628, 9.799], [7.865, 7.54, 9.508], [9.747, 3.645, 5.527], [7.304, 3.575, 8.62], [9.928, 2.061, 5.907], [5.19, 3.37, 12.867], [2.717, 9.845, 12.788], [4.35, 5.27, 8.936], [6.373, 3.944, 7.326], [3.226, 9.455, 9.301], [0.784, 9.171, 7.694], [3.167, 4.187, 8.816], [1.942, 8.493, 12.337], [10.499, 3.994, 12.556], [6.188, 0.344, 5.797], [8.029, 0.079, 7.642], [1.421, 7.861, 8.38], [10.464, 3.214, 11.102], [2.064, 2.247, 7.568], [4.922, 0.519, 8.15], [6.645, 2.645, 13.224], [10.311, 8.581, 6.557], [8.949, 4.845, 6.308], [3.718, 6.763, 9.015], [4.779, 7.064, 14.32], [9.825, 6.621, 12.337], [8.46, 4.583, 9.148], [4.134, 0.273, 9.534], [1.906, 10.106, 7.011], [2.13, 1.106, 6.435], [8.471, 1.154, 11.557], [5.07, 1.144, 6.649], [5.334, 5.141, 7.667], [6.059, 7.136, 13.382], [7.643, 10.238, 11.455], [5.122, 10.41, 10.767], [7.741, 5.935, 9.676], [7.746, 10.481, 6.037], [3.649, 1.097, 5.851], [9.071, 6.394, 5.803], [5.032, 4.799, 10.36], [8.768, 1.106, 13.379], [9.815, 1.931, 7.536], [0.899, 1.515, 5.436], [7.64, 3.776, 13.769], [9.45, 4.824, 7.865], [9.256, 0.728, 8.475], [8.181, 7.773, 7.963], [7.981, 8.925, 5.597], [1.944, 7.457, 13.598], [7.444, 6.933, 14.256], [8.751, 1.072, 5.319], [2.34, 0.504, 13.856], [6.514, 8.3, 9.983], [1.171, 3.17, 10.041], [2.021, 9.166, 19.529], [7.088, 9.191, 23.251], [8.938, 5.205, 13.364], [8.838, 6.607, 22.152], [5.335, 1.355, 22.15], [1.731, 7.53, 18.432], [5.335, 6.605, 22.154], [7.273, 6.53, 18.004], [7.066, 5.109, 19.499], [8.406, 9.844, 15.612], [8.996, 2.095, 17.898], [7.502, 8.854, 18.867], [1.834, 10.486, 23.621], [6.399, 1.574, 14.512], [0.09, 5.198, 21.673], [1.776, 6.245, 20.051], [0.087, 9.194, 23.252], [1.835, 6.605, 22.157], [0.083, 10.448, 21.668], [1.746, 1.142, 20.02], [10.427, 0.463, 17.69], [3.584, 10.443, 21.666], [0.086, 3.942, 23.254], [7.087, 2.468, 21.862], [1.834, 2.792, 23.678], [5.488, 6.53, 20.061], [6.87, 0.134, 19.496], [4.025, 2.948, 16.455], [0.3, 3.0, 18.292], [8.837, 8.043, 23.679], [7.07, 1.25, 17.851], [5.335, 10.484, 23.623], [5.61, 7.932, 18.131], [0.087, 7.724, 21.862], [1.448, 2.827, 15.726], [5.396, 4.15, 19.101], [8.834, 10.484, 23.627], [3.564, 0.098, 19.591], [8.837, 1.356, 22.152], [3.586, 9.191, 23.25], [0.242, 10.297, 19.575], [1.836, 8.045, 23.681], [5.429, 9.297, 16.805], [6.156, 5.829, 12.394], [7.088, 10.441, 21.666], [3.585, 7.718, 21.865], [5.092, 9.287, 19.497], [3.696, 6.868, 18.187], [3.274, 0.808, 17.759], [3.834, 5.28, 19.542], [0.086, 2.476, 21.859], [2.312, 2.588, 17.458], [2.381, 4.065, 18.885], [7.087, 7.718, 21.863], [8.833, 5.234, 23.624], [0.085, 9.554, 16.176], [8.881, 0.898, 19.861], [10.184, 8.474, 18.61], [5.336, 2.792, 23.676], [3.582, 5.191, 21.67], [0.24, 4.725, 19.333], [9.792, 7.781, 15.56], [7.084, 5.192, 21.668], [3.585, 2.469, 21.863], [5.334, 5.233, 23.626], [3.585, 3.94, 23.254], [8.838, 2.792, 23.68], [1.833, 1.357, 22.148], [9.931, 4.853, 14.936], [5.336, 8.043, 23.677], [7.086, 3.94, 23.252], [1.836, 5.235, 23.633], [3.224, 3.286, 14.49], [8.03, 0.917, 14.917], [0.445, 5.956, 17.798], [1.591, 8.296, 16.589], [7.192, 2.202, 11.774], [8.424, 8.349, 14.643], [5.016, 0.898, 16.324], [8.606, 3.872, 18.988], [3.543, 5.175, 12.603], [8.651, 7.545, 18.732], [3.271, 6.346, 13.893], [0.805, 6.24, 15.616], [0.959, 0.082, 14.726], [5.996, 8.522, 12.534], [5.235, 1.243, 20.065], [8.936, 6.34, 19.999], [10.461, 2.403, 14.119], [2.62, 5.292, 15.108], [9.006, 2.024, 15.908], [0.507, 8.989, 11.836]]}, "structure_after_r2SCAN": {"cell_angstrom": [10.5, 10.5, 29.0], "elements": "Si O Si Si Si O O O O Si O O Si O O O O O Si O O Si O O Si Si O Si O Si O O O O Si O O Si O Si O O O Si Si O Si Si Si O Si O O O Si O O O O O O O O Si O O O O O Si O O O Hf Hf Hf Hf Hf Hf O Hf O Hf O O O O O Hf Hf O O O O Hf O O O Hf O O O O O Hf O O O O Hf Hf Hf Hf O O O O O O O O Hf O Hf O O O Hf O O O O Hf O O O O Hf O Hf O O Hf O Lu Al O O O Al Lu O O Al Al Lu O O O O Lu O O O", "tags": "11110110001110111110001100100110001001000111100100111100011001000011011112122121111121212221122221111212121121221211221111211221112211222222122211111111111111111111", "positions_angstrom": [[9.612, 8.235, 12.009], [8.956, 8.892, 13.304], [6.352, 9.456, 11.149], [2.709, 7.936, 9.404], [8.864, 7.868, 6.478], [10.134, 1.775, 11.549], [2.443, 7.658, 10.977], [5.533, 2.681, 6.816], [7.373, 4.471, 6.176], [2.384, 2.802, 9.031], [3.761, 0.831, 14.47], [9.214, 4.09, 10.437], [4.999, 4.886, 11.929], [10.433, 10.126, 8.707], [2.108, 2.01, 12.96], [8.651, 1.274, 9.825], [8.975, 8.038, 10.534], [3.236, 1.625, 9.809], [7.836, 7.548, 9.509], [9.747, 3.645, 5.527], [7.304, 3.575, 8.62], [9.928, 2.061, 5.907], [5.192, 3.432, 12.744], [2.786, 9.876, 12.504], [4.35, 5.27, 8.936], [6.373, 3.944, 7.326], [3.254, 9.45, 9.34], [0.784, 9.171, 7.694], [3.167, 4.187, 8.816], [1.894, 8.564, 12.193], [10.575, 4.021, 12.505], [6.188, 0.344, 5.797], [8.029, 0.079, 7.642], [1.421, 7.861, 8.38], [10.47, 3.263, 11.038], [2.064, 2.247, 7.568], [4.922, 0.519, 8.15], [6.648, 2.725, 13.089], [10.311, 8.581, 6.557], [8.949, 4.845, 6.308], [3.718, 6.763, 9.015], [4.709, 7.182, 14.261], [9.95, 6.735, 12.517], [8.439, 4.606, 9.132], [4.139, 0.292, 9.535], [1.906, 10.106, 7.011], [2.13, 1.106, 6.435], [8.497, 1.17, 11.518], [5.07, 1.144, 6.649], [5.334, 5.141, 7.667], [6.034, 7.258, 13.387], [7.727, 10.207, 11.46], [5.179, 10.502, 10.746], [7.685, 5.943, 9.648], [7.746, 10.481, 6.037], [3.649, 1.097, 5.851], [9.071, 6.394, 5.803], [5.075, 4.838, 10.335], [8.818, 1.148, 13.266], [9.815, 1.931, 7.536], [0.899, 1.515, 5.436], [7.582, 3.879, 13.651], [9.45, 4.824, 7.865], [9.256, 0.728, 8.475], [8.181, 7.773, 7.963], [7.981, 8.925, 5.597], [1.91, 7.575, 13.489], [7.352, 7.098, 14.323], [8.751, 1.072, 5.319], [2.478, 0.551, 13.574], [6.5, 8.357, 9.939], [1.146, 3.236, 9.968], [2.369, 9.351, 19.135], [7.428, 9.43, 22.814], [8.988, 5.177, 13.233], [9.178, 6.846, 21.715], [5.675, 1.595, 21.712], [2.078, 7.754, 17.955], [5.676, 6.844, 21.716], [7.511, 6.639, 17.5], [7.35, 5.365, 19.064], [8.623, 10.101, 15.553], [9.253, 2.357, 17.625], [7.837, 8.952, 18.372], [2.175, 10.725, 23.183], [6.491, 1.659, 14.364], [0.431, 5.438, 21.236], [2.097, 6.514, 19.624], [0.427, 9.433, 22.815], [2.176, 6.845, 21.719], [0.423, 10.687, 21.23], [2.115, 1.396, 19.581], [10.88, 0.8, 17.334], [3.924, 10.682, 21.228], [0.427, 4.181, 22.816], [7.428, 2.708, 21.424], [2.174, 3.031, 23.24], [5.782, 6.772, 19.634], [7.209, 0.228, 19.047], [4.124, 3.039, 16.165], [0.524, 3.281, 18.019], [9.178, 8.282, 23.242], [7.361, 1.378, 17.457], [5.676, 10.723, 23.185], [5.952, 8.051, 17.605], [0.428, 7.963, 21.424], [1.565, 2.832, 15.484], [5.691, 4.368, 18.708], [9.174, 10.724, 23.189], [3.918, 0.262, 19.185], [9.178, 1.595, 21.714], [3.927, 9.431, 22.813], [0.612, 10.507, 19.182], [2.176, 8.285, 23.243], [5.898, 9.338, 16.185], [6.149, 5.948, 12.387], [7.428, 10.681, 21.229], [3.926, 7.957, 21.427], [5.422, 9.494, 18.895], [4.005, 7.064, 17.715], [3.474, 0.849, 17.37], [4.125, 5.476, 19.086], [0.426, 2.715, 21.422], [2.439, 2.653, 17.219], [2.652, 4.258, 18.543], [7.428, 7.958, 21.425], [9.174, 5.473, 23.186], [0.168, 9.767, 16.022], [9.211, 1.085, 19.441], [10.529, 8.811, 18.192], [5.677, 3.031, 23.239], [3.923, 5.43, 21.233], [0.511, 5.045, 18.992], [9.526, 7.884, 16.039], [7.424, 5.432, 21.231], [3.926, 2.708, 21.425], [5.674, 5.472, 23.189], [3.925, 4.18, 22.816], [9.178, 3.032, 23.242], [2.174, 1.597, 21.711], [9.807, 5.056, 14.899], [5.677, 8.282, 23.239], [7.427, 4.179, 22.814], [2.176, 5.474, 23.195], [3.248, 3.438, 14.27], [8.132, 1.118, 14.839], [0.706, 6.231, 17.443], [1.689, 8.457, 16.129], [7.212, 2.22, 11.679], [8.316, 8.471, 14.835], [5.135, 0.956, 15.974], [8.815, 4.052, 18.672], [3.563, 5.256, 12.554], [9.053, 7.685, 17.958], [3.236, 6.46, 13.799], [0.727, 6.503, 15.236], [1.079, 0.165, 14.448], [5.992, 8.61, 12.497], [5.589, 1.399, 19.644], [9.292, 6.586, 19.456], [10.627, 2.289, 13.894], [2.514, 5.407, 14.968], [9.208, 2.251, 15.647], [0.452, 9.104, 11.76]]}, "run_times": ["melt and quench of 2 cells with the learned potential PET-MAD, 64 runs (164 atoms): 1,995 to 9,779 s each on 4 vCPUs (AMD EPYC, Intel Xeon).", "r²SCAN relaxation, 128 runs (164 atoms): 112 to 1,323 s each on 16 vCPUs (AMD EPYC, Intel Xeon).", "HSE06 single point, 4 runs (164 atoms): 465 to 847 s each on 16 vCPUs (AMD EPYC, Intel Xeon)."]}